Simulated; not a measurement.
{"property": "adsorption energy", "adsorbate": "EtOH", "adsorbate_name": "ethanol", "adsorbate_formula": "C2H6O", "surface": "bare NiAl(110)", "series": ["Adsorption of water and the alcohols, ROH, on bare NiAl(110), changing the group R", "Adsorption of ethyl compounds, EtX, on bare NiAl(110), changing the head group X", "Adsorption of EtOH on bare silicides and aluminides, changing the compound"], "definition": "The energy of the slab with one adsorbate, less those of the relaxed clean slab and the free adsorbate, so that a negative one means binding. It has no zero-point, thermal or spin–orbit term.", "method": "Plane-wave PAW DFT, with a dipole correction and Gaussian smearing of 0.2 eV, extrapolated to none. r²SCAN+rVV10 relaxed the slabs at a cutoff of 570 eV with a shifted 2×2 mesh, and their energies are single points with a Γ-centred 3×3 mesh. rev-vdW-DF2 and vdW-DF2 each relaxed the lowest structure and its references again, with no search of its own (so a looser form may be lower in it) and with the slab scaled to its own lattice, at 510 eV (570 for vdW-DF2). The free adsorbate is in a box, at Γ with 0.01 eV of smearing, relaxed from a conformer that the learned potential OrbMol chose. The DFT code's cutoffs are the middle of a smooth edge, and its single points have its search for lower electronic states. The slab's runs have no spin.", "slab": "The slab was cut from the bulk crystal, with 4 atomic layers. The lowest 2 are held at the bulk's places. Its cell has 32 Ni and 32 Al, and one adsorbate on one side, which is 1.08 per nm².", "search": "The learned potential PET-MAD with D3 and another learned potential proposed poses from 240 starts and 48 further moves. DFT took a few steps in 10 trials, and went on to relax 4. The search was for the whole molecule, and didn't look for its reactions, whose products may lie much lower. Starts were put in contact, so a barrier may lie between the gas and a structure here.", "known_errors": "Against 16 measured energies of NH₃ and small organic molecules on Cu, Ag, Au and Pt, r²SCAN+rVV10 failed our check. It missed them by 0.22 eV on average (31% of their mean), always binding too strongly, and changes between like cases by 0.22 eV (42%). The other methods' errors in the energies were 11% in rev-vdW-DF2, 34% in vdW-DF2 and 55% in RPBE (4 cases). Against the RPA on its own structures, on Cu, Ru, Mo and TiN, r²SCAN+rVV10 bound molecules more strongly by 0.42 eV on average (44%, in 38 cases), and atoms and radicals by 0.45 eV (12%, in 17). rev-vdW-DF2 did so by 21% and 13%. In 70 random cases, two searches that were at least as thorough as this one differed by over 0.05 eV in five (by up to 1.2 eV, or about 50%), and in a sixth only one of them found a minimum with the molecule whole. So a lower structure is missed in a few per cent or more. In 25 cases, 1.3 to 2 times the area moved the energy by 0.02 eV on average (1%), and 0.19 at most. On ten metallic faces two more held layers moved CO's and O's energies by 0.06 eV on average (2%), and by 0.13 at most.", "adsorption_energy_eV": {"r²SCAN+rVV10": -0.88, "rev-vdW-DF2": -0.78, "vdW-DF2": -0.59}, "agreement": "The 3 functionals agree on the sign. They span 0.29 eV, or 33% of r²SCAN+rVV10's value.", "log10_of_the_desorption_rate_per_s": {"about": "Only an estimate, which takes the binding energy for the barrier. Its prefactor of 1e16 per second is assumed, and could be off by two or three powers of ten. Each 0.1 eV of error in the energy is about another, and r²SCAN+rVV10 mostly binds too strongly, so the true rate is probably higher, and may lie outside the range. A reaction may come first.", "150 °C": {"r²SCAN+rVV10": 6, "range_over_the_functionals": [6, 9]}, "300 °C": {"r²SCAN+rVV10": 8, "range_over_the_functionals": [8, 11]}}, "in_r²SCAN+rVV10": {"geometry": {"about": "A bond here is a distance within 0.4 Å of the sum of two covalent radii, or 0.3 Å with H.", "binding": "Its O is bonded to 1 Al of the surface.", "bonds_to_the_surface": {"adsorbate O (which had bonds to 1 C and 1 H) to surface Al": {"ang": [1.98], "bond_index_ICOBI": [0.33]}}, "height_of_its_lowest_O_over_the_outermost_Al_and_Ni_ang": 2.23, "its_most_changed_bonds_free_and_adsorbed_ang": {"C–O": [[1.426, 1.46]]}, "angles_free_and_adsorbed_deg": {"at its bonded O": [[108.3], [112.5]]}, "largest_move_in_the_slab_but_for_H_ang": {"Al": 0.16}, "shortest_distance_to_its_periodic_images_ang": 6.96}, "parts_of_the_energy_eV": {"straining_the_slab": 0.07, "straining_the_adsorbate": 0.06, "joining_the_two_in_those_shapes": -1.01}, "rVV10's_term_within_the_whole_eV": -0.24, "bader_charges_e": {"net_on_the_adsorbate's_atoms": -0.1, "at_its_closest_bonds_before_and_after": {"adsorbate O (which had bonds to 1 C and 1 H)": [-1.11, -1.28], "surface Al": [1.51, 1.84]}}, "dipole_of_the_free_adsorbate_debye": 1.54, "work_function_clean_and_covered_eV": [4.87, 3.64], "structure": {"about": "In Å, from the slab's nearest atom, with z along the outward normal.", "cell_ang": [[11.43, 0.0, 0.0], [-5.715, 8.082, 0.0], [0.0, 0.0, 27.0]], "adsorbate": ["C 1.24 1.33 3.44", "C -0.12 0.85 3.00", "O -0.02 -0.18 1.97", "H 1.78 1.76 2.60", "H 1.83 0.51 3.86", "H 1.12 2.09 4.21", "H -0.71 0.43 3.82", "H -0.70 1.64 2.51", "H 0.49 -0.95 2.27"], "nearest_atoms_of_the_slab": ["Al 0.00 0.00 0.00", "Ni -1.43 2.02 -0.37", "Ni 1.44 2.02 -0.37", "Ni 1.44 -2.03 -0.38", "Ni -1.44 -2.03 -0.38", "Al 2.88 -0.01 -0.19", "Al -2.87 0.00 -0.19", "Al 0.00 4.03 -0.17", "Al 2.86 4.03 -0.17", "Ni 4.29 2.02 -0.36"]}}, "as_the_other_functionals_relaxed_it": {"rev-vdW-DF2": {"lattice_longer_by_percent": 0.8, "bond_from_its_O_to_Al_ang": 2.01}, "vdW-DF2": {"lattice_longer_by_percent": 2.8, "bond_from_its_O_to_Al_ang": 2.07}}, "orbital_levels_from_the_vacuum_eV": {"about": "An empty level within 1.2 eV of the vacuum is left out.", "r²SCAN+rVV10": {"free_adsorbate": {"highest_filled": -6.51}}}, "runs_below": "They are those on the slab with its adsorbate, and any that ran out of memory. The references' had like inputs, and are left out with their warnings. The first steps were stopped after six on purpose, which the DFT code can call a failure.", "run_times": ["relaxations with a learned potential, and not DFT (73 atoms): 31 s on one shared H100.", "search for poses with the learned potential PET-MAD-S 1.6.0 and D3 (73 atoms): 678 s on 16 vCPUs (Intel Xeon).", "r²SCAN+rVV10 first steps from several poses in the DFT code, 3 runs (73 atoms): 213 to 824 s each on 8 vCPUs (AMD EPYC, Intel Xeon).", "r²SCAN+rVV10 relaxation, 3 runs (73 atoms): 40 to 203 s each on 8 vCPUs (AMD EPYC).", "r²SCAN+rVV10 single point, 3 runs (73 atoms): 274 to 469 s each on 8 vCPUs (AMD EPYC).", "rev-vdW-DF2 relaxation (73 atoms): 528 s on 8 vCPUs (Intel Xeon).", "rev-vdW-DF2 single point (73 atoms): 50 s on 8 vCPUs (AMD EPYC).", "vdW-DF2 relaxation (73 atoms): 391 s on 8 vCPUs (AMD EPYC).", "vdW-DF2 single point (73 atoms): 216 s on 8 vCPUs (Intel Xeon)."]}